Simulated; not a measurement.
{"formula": "Na2AgMnBr5", "space_group": "Cmc2_1", "property": "orbital make-up of the electronic states", "method": {"name": "r²SCAN+U+rVV10 (U = 1.7 eV on Mn), with Löwdin's projections of the states", "program": "our DFT code", "known_error": "In our tests on eleven compounds of Cr to Ni, VASP's U, which acts on other orbitals than our DFT code's, gave the d states 1 to 9 points more of the valence edge, in one made the lowest empty state another band's, and moved the d states' centre up by up to 0.4 eV and the anion's p down by up to 0.6 in the five where those were compared, while another choice of orbitals often changes a share by 10 to 60% of itself."}, "notes": ["Our DFT code projects the states on free atoms' orbitals, made orthogonal by Löwdin's method, and our own script averages over energy, so counts and shares are approximate.", "A shell's centre is the mean energy of the middle 80% of its filled states, over all its element's atoms, and its marks are the means around their 10% and 90% points. Its count includes its share of the bonds, so a formally empty shell has one too.", "Energies are from the valence-band top, and states are counted down to −12 eV, or −17 for Br 4p. A shell may have gaps between its marks, so its centre is a mean and needn't be a level. Weight in a distant band can pull a mark far out, and the centre too.", "The U lowers the filled states of the shell that it acts on and raises the empty ones, so these figures depend on its size.", "The shares of the highest filled and the lowest empty state are means over any states that are degenerate with them. Those within 0.3 eV can differ, since a flatter band nearby can outweigh that state.", "These states are calculated without spin–orbit coupling, which would split Br 4p.", "The remaining notes are on the crystal's structure and ground state.", "In our tests on five chlorides and bromides, the gap in r²SCAN with a U was up to 1.5 eV too narrow.", "r²SCAN+U+rVV10 can choose the wrong magnetic order, or give one to a crystal that really has none."], "caution": "Some of these results are doubtful; see the notes after them.", "values": {"filled_shells": {"Ag 4d": {"electrons_per_atom": 9.9, "centre_eV": -2.09, "lower_mark_eV": -3.2, "upper_mark_eV": -0.5}, "Mn 3d": {"electrons_per_atom": 5.2, "centre_eV": -3.35, "lower_mark_eV": -4.2, "upper_mark_eV": -1.2}, "Br 4p": {"electrons_per_atom": 5.6, "centre_eV": -2.05, "lower_mark_eV": -3.8, "upper_mark_eV": -0.6}}, "shares_within_0.3_eV_of_the_valence_band_top_percent": {"Br 4p": 69, "Ag 4d": 19, "Mn 3d": 10, "the rest": 1}, "shares_within_0.3_eV_of_the_conduction_band_bottom_percent": {"Br 4p": 11, "Mn 3d": 7, "the rest": 81}, "shares_of_the_highest_filled_state_percent": {"Br 4p": 73, "Mn 3d": 20, "Ag 4d": 5, "the rest": 1}, "shares_of_the_lowest_empty_state_percent": {"Br 4p": 8, "Mn 3d": 4, "the rest": 88}}, "structure": {"cell": {"a": 4.075, "b": 19.779, "c": 11.728}, "sites": [["Na", "4a", 0, 0.0948, 0], ["Na", "4a", 0, 0.111, 0.3575], ["Ag", "4a", 0, 0.2293, 0.6942], ["Mn", "4a", 0, 0.4055, 0.1555], ["Br", "4a", 0, 0.0314, 0.7343], ["Br", "4a", 0, 0.3215, 0.3378], ["Br", "4a", 0, 0.3014, 0.0229], ["Br", "4a", 0, 0.363, 0.6805], ["Br", "4a", 0, 0.5187, 0.4716]], "relaxed_in": "r²SCAN+U+rVV10 (U = 1.7 eV on Mn)", "starting_structure": "a calculated one from the Alexandria database"}, "ground_state": {"method": "r²SCAN+U+rVV10", "program": "our DFT code", "energy_above_hull_meV_per_atom": 62, "magnetic_order": "antiferromagnetic"}, "notes_on_the_results": {"notes": ["The rest of the states lies in shells that aren't named, such as most elements' outer s, or in no orbital, as between the atoms. At the conduction-band bottom it is so large that the named shells are a poor description. Most metals' empty p shells aren't projected on, so their neighbours' counts and shares take in part of that weight.", "The remaining notes are on the crystal's structure and ground state.", "The crystal's relaxation moved far from the starting structure."]}, "run_times": {"this_property": ["Our DFT code, r²SCAN+U+rVV10 single point with density of states (36 atoms, 36 k-points, 210-point k-mesh for the density of states, spin-polarised): 10 min on 16 vCPUs (Intel Xeon)."]}}